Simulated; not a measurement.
{"formula": "Cd2OS", "space_group": "I-42d", "property": "band gap", "method": {"name": "HSE06, without phonons or spin–orbit coupling, but for the values that name the coupling", "program": "dft", "known_error": "In our tests on 150 semiconductors to which it gave 1 to 4 eV, HSE06 missed the measured gap by 0.3 eV on average, and was up to about 1 eV too narrow in ionic ones."}, "values": {"band_gap_eV": 1.32, "gap_type": "direct", "valence_top_at": "Γ", "conduction_bottom_at": "Γ", "least_direct_gap_eV": 1.32, "band_gap_with_spin_orbit_eV": 1.32}, "structure": {"cell": {"a": 5.477, "c": 10.806}, "sites": [["Cd", "8d", 0.1973, 0.25, 0.125], ["O", "4a", 0, 0, 0], ["S", "4b", 0, 0, 0.5]], "relaxed_in": "r²SCAN", "starting_structure": "a calculated one from the Alexandria database"}, "ground_state": {"method": "r²SCAN", "program": "dft", "energy_above_hull_meV_per_atom": 72, "band_gap_eV": 0.65, "magnetic_order": "none"}, "notes_on_the_results": {"notes": ["Spin–orbit coupling doesn't change the gap in r²SCAN on this structure, and so is taken not to change HSE06's."]}, "run_times": {"this_property": ["HSE06 single point with band energies (8 atoms, 5×5×5 k-mesh, bands at 2 k-points): 46 s on 16 vCPUs (Intel Xeon).", "r²SCAN+SOC single point with band energies (8 atoms, 5×5×5 k-mesh, with a search for the band edges over many further k-points): 13 s on 16 vCPUs (AMD EPYC).", "Together these used 16 vCPU-minutes.", "Of these, the runs added for a study of the band edges with spin–orbit coupling (methods run: r²SCAN+SOC) used 3.5 vCPU-minutes.", "A calculation may also rest on runs that weren't added for it."]}}